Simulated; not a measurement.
{"formula": "Co2PdPt3", "space_group": "P-3m1", "property": "relaxed structure and formation energy", "method": {"name": "r²SCAN", "program": "our DFT code", "known_error": "On magnetic metals in our tests, it missed measured formation enthalpies by 0.08 eV per atom and volumes by 2% on average. Its competing phases and elements may have used any of our builds. Put on one zero, their energies agreed within 0.13 meV per atom in nine of ten, but about one magnetic run in fifty ended in another state."}, "notes": ["A learned potential took the relaxation's first steps, and DFT finished it. No distortion of lower symmetry was looked for, except any that an order of spins or orbitals brings, so the crystal may be unstable against one.", "The values with spin–orbit coupling rest on a further run, with no atom moved and the spins started along c. All the others leave it out. In our tests on six compounds, our DFT code and VASP differed by 0.01 eV per atom on average in the coupling's effect on the formation energy.", "The hull is built from a list of measured and predicted phases of these elements, in the same method. Most of those were relaxed by a learned potential and then loosely by DFT, which in a few left the potential's cell as it was.", "In our tests the cohesive energies of 22 transition metals missed by 0.4 eV per atom on average, and a compound carries its elements' errors in proportion.", "The states at the Fermi level are averaged over about 0.1 eV.", "A label such as Co1 counts that element's sites, in the structure's order.", "The formation energy is relative to ferromagnetic fcc Co (lower in r²SCAN than its usual form), fcc Pd (ferromagnetic in r²SCAN, unlike the real metal; the moments lower that metal by about 10 meV per Pd atom) and fcc Pt.", "r²SCAN puts the magnetic metals Cr, Fe and Co too low in energy beside many of their compounds, so one that has been made can seem unstable, most of all where that element is among its competing phases. In our tests, the formation energies of CoSb, Co₂P, Zr₂Co, HfCo₂, FeGe, FeSi and Cr₃Si lay about 0.1 to 0.2 eV per atom above measured ones, but those of Pt's alloys with Cr or Fe (CrPt₃, FePt, FePt₃ and Fe₃Pt) lay about as far below.", "r²SCAN can give a metal moments that are too large, or that the real one lacks, and can choose the wrong order."], "structure": {"cell": {"a": 5.429, "c": 6.616}, "sites": [["Co", "1a", 0, 0, 0], ["Co", "3e", 0.5, 0, 0], ["Pd", "2d", "1/3", "2/3", 0.321], ["Pt", "6i", 0.1667, 0.8333, 0.6863]], "relaxed_in": "r²SCAN", "before_relaxation": {"source": "a calculated one from the Alexandria database", "space_group": "P-3m1", "cell": {"a": 5.484, "c": 6.603}, "sites": [["Co", "1a", 0, 0, 0], ["Co", "3e", 0.5, 0, 0], ["Pd", "2d", "1/3", "2/3", 0.3208], ["Pt", "6i", 0.1666, 0.8334, 0.6849]]}}, "values": {"formation_energy_eV_per_atom": -0.087, "energy_above_hull_meV_per_atom": 47, "cohesive_energy_eV_per_atom": 5.19, "band_gap_eV": 0.0, "states_at_fermi_level_per_eV_per_atom": 0.8, "unenhanced_sommerfeld_coefficient_mJ_per_K2_per_mol_of_atoms": 1.88, "density_g_per_cm3": 15.92, "volume_Å3_per_atom": 14.07, "magnetic_order": "antiferromagnetic", "kind_of_order_is_decided_in_this_method": true, "net_moment_μB_per_formula_unit": 0.0, "formation_energy_with_spin_orbit_eV_per_atom": -0.077, "band_gap_with_spin_orbit_eV": 0.0, "states_at_fermi_level_with_spin_orbit_per_eV_per_atom": 0.83, "dimensions_of_bonding": 3, "is_polar": false, "nearest_neighbours_Å": {"Co–Pt": 2.6, "Co–Pd": 2.64}, "neighbours": {"Co1": "6 Pt at 2.60 Å and 6 Co at 2.71 Å [cuboctahedron]", "Co2": "4 Pt at 2.60 Å, 2 Pd at 2.64 Å and 6 Co at 2.71 Å [cuboctahedron]", "Pd": "3 Co at 2.64 Å and 9 Pt (6 at 2.71 and 3 at 2.88 Å) [cuboctahedron]", "Pt": "3 Co at 2.60 Å, 6 Pt (4 at 2.71 and 2 at 2.92 Å) and 3 Pd (2 at 2.71 and 1 at 2.88 Å) [cuboctahedron]"}, "shortest_distances_of_other_pairs_Å": {"Pd–Pd": 3.93}, "lowest_mixture_of_other_formulas": [{"formula": "CoPdPt2", "space_group": "P4/mmm", "share_of_atoms": 0.667, "formation_energy_eV_per_atom": -0.133, "structure_is_by_analogy": true}, {"formula": "CoPt2", "space_group": "I4/mmm", "share_of_atoms": 0.2, "formation_energy_eV_per_atom": -0.152, "structure_is_from": "Alexandria"}, {"formula": "Co3Pt", "space_group": "P6_3/mmc", "share_of_atoms": 0.133, "formation_energy_eV_per_atom": -0.117, "structure_is_from": "the Materials Project"}], "energy_above_that_mixture_meV_per_atom": 47}, "notes_on_the_results": {"notes": ["Another structure of this formula, one from Alexandria in space group P4/mmm, lies 47 meV per atom below the crystal. That structure has a formation energy of −0.134 eV per atom and 13.9 Å³ per atom, and is listed with 6 atoms in its primitive cell. On its own mesh of k-points, that structure's gap is zero in r²SCAN."]}, "run_times": {"relaxation_and_ground_state": ["The learned potential PET-OMat, first guess at the structure, which DFT may not use (12 atoms): 7 s on 4 vCPUs (Intel Xeon).", "Our DFT code, r²SCAN single point, 5 runs (12 atoms): from 7 s (288 k-points, light settings) to 15 s (288 k-points, spin-polarised, light settings) on 4 vCPUs (AMD EPYC), summing to 54 s.", "Our DFT code, r²SCAN single point, 11 runs (spin-polarised): from 10 s (24 atoms, 144 k-points, light settings) to 1.8 min (24 atoms, 288 k-points) on 16 vCPUs, summing to 6.8 min.", "Our DFT code, r²SCAN relaxation, 5 runs (spin-polarised): from 12 s (12 atoms, 486 k-points, 4 steps) to 82 s (24 atoms, 288 k-points, 4 steps) on 16 vCPUs, summing to 3.8 min.", "Our DFT code, r²SCAN single point with band energies (24 atoms, 243 k-points, bands at 69 k-points, spin-polarised): 56 s on 16 vCPUs (Intel Xeon).", "Our DFT code, r²SCAN single point with density of states (24 atoms, 81 k-points, 648-point k-mesh for the density of states, spin-polarised): 39 s on 16 vCPUs (Intel Xeon).", "Our DFT code, r²SCAN+SOC single point with density of states (24 atoms, 81 k-points, 648-point k-mesh for the density of states): 2.8 min on 16 vCPUs (Intel Xeon).", "Together these used 4.0 vCPU-hours."]}}